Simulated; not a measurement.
{"formula": "KLuSiS4", "space_group": "P2_1", "property": "relaxed structure and formation energy", "method": {"name": "r²SCAN", "program": "dft", "known_error": "On compounds other than oxides and halides in our tests, it missed measured formation enthalpies by 0.06 eV per atom and volumes by 1.6% on average. Its competing phases and elements may have used any of our builds. Put on one zero, their energies agreed within 0.13 meV per atom in nine of ten, but about one magnetic run in fifty ended in another state."}, "notes": ["A learned potential took the relaxation's first steps, and DFT finished it. No distortion of lower symmetry was looked for, except any that an order of spins or orbitals brings, so the crystal may be unstable against one.", "The hull is built from a list of measured and predicted phases of these elements, in the same method. Most of those were relaxed by a learned potential and then loosely by DFT, which in a few left the potential's cell as it was.", "A label such as S1 counts that element's sites, in the structure's order.", "The gap in r²SCAN is typically 20 to 30% too narrow, by our tests."], "caution": "Some of these results are doubtful; see the notes after them.", "values": {"formation_energy_eV_per_atom": -1.595, "energy_above_hull_meV_per_atom": 0, "cohesive_energy_eV_per_atom": 4.69, "band_gap_eV": 3.33, "gap_is_direct": false, "least_direct_gap_eV": 3.37, "density_g_per_cm3": 3.63, "volume_Å3_per_atom": 24.24, "magnetic_order": "none", "dimensions_of_bonding": 3, "is_polar": true, "nearest_neighbours_Å": {"Si–S": 2.1, "Lu–S": 2.72, "K–S": 3.19}, "neighbours": {"K": "8 S at 3.19 to 3.57 Å [1 more S at 4.21 Å]", "Lu": "7 S at 2.72 to 2.91 Å", "Si": "4 S (1 at 2.10, 2 at 2.12 and 1 at 2.13 Å) [SiS₄ tetrahedron, angles 101 to 115°]", "S1": "1 Si at 2.12 Å, 2 Lu at 2.72 and 2.91 Å and 1 K at 3.19 Å", "S2": "1 Si at 2.10 Å, 1 Lu at 2.72 Å and 3 K (1 at 3.22, 1 at 3.38 and 1 at 3.57 Å)", "S3 and S4": "1 Si at 2.12 to 2.13 Å, 2 Lu at 2.75 to 2.85 Å and 2 K at 3.34 to 3.52 Å"}, "shortest_distances_of_other_pairs_Å": {"Lu–Si": 3.31, "K–Si": 3.82}, "lowest_mixture_of_other_formulas": [{"formula": "K2Si2S5", "space_group": "C2/c", "share_of_atoms": 0.643, "formation_energy_eV_per_atom": -1.166, "structure_is_from": "OQMD"}, {"formula": "Lu2S3", "space_group": "Fddd", "share_of_atoms": 0.357, "formation_energy_eV_per_atom": -2.325, "structure_is_by_analogy": true}], "energy_above_that_mixture_meV_per_atom": -15}, "structure": {"cell": {"a": 6.319, "b": 6.575, "c": 8.564, "beta": 107.51}, "sites": [["K", "2a", 0.2345, 0, 0.4362], ["Lu", "2a", 0.2697, 0.0218, 0.9506], ["Si", "2a", 0.2776, 0.4831, 0.1717], ["S", "2a", 0.0718, 0.4245, 0.9306], ["S", "2a", 0.078, 0.4846, 0.3279], ["S", "2a", 0.4781, 0.7505, 0.783], ["S", "2a", 0.4786, 0.7485, 0.1965]], "relaxed_in": "r²SCAN", "before_relaxation": {"source": "a guess, made by putting other elements into another crystal's structure, and relaxing or resizing it with learned potentials", "space_group": "P2_1", "cell": {"a": 6.318, "b": 6.552, "c": 8.57, "beta": 107.46}, "sites": [["K", "2a", 0.2386, 0, 0.4359], ["Lu", "2a", 0.2701, 0.0255, 0.9497], ["Si", "2a", 0.2772, 0.4863, 0.1715], ["S", "2a", 0.0704, 0.4306, 0.9304], ["S", "2a", 0.0779, 0.4876, 0.3284], ["S", "2a", 0.4773, 0.7534, 0.7843], ["S", "2a", 0.4784, 0.7526, 0.196]]}}, "notes_on_the_results": {"notes": ["Through its 7 S, Lu shares edges with 2 Lu and 3 Si, and corners with 2 Lu and 1 Si. Through its 4 S, Si shares edges with 3 Lu, and a corner with 1 Lu. That count leaves out K.", "The formation energy is relative to bcc K, hcp Lu (ferromagnetic in r²SCAN, unlike the real metal; the moments lower that metal by about 25 meV per Lu atom), diamond Si and orthorhombic S₈.", "Learned potentials relaxed some other structures of this formula and put them higher, and DFT didn't calculate them, so one may still be lower. The nearest is in space group P2_1/m, and is estimated to lie about 10 meV per atom higher.", "The relaxed crystal is itself among the listed phases, one built by analogy with a form of KYSiS₄.", "No moments survive from a start with parallel spins.", "The band gap is indirect, from a point near k = (0.35, 0, −0.6) to a point near k = (0.46, 0, −0.14). At their nearest, the two edges' k-points lie 0.23 Å⁻¹ apart. The least direct gap lies at the zone-boundary point k = (0.5, 0, −0.5). Here k is in the reciprocal axes of the conventional cell."]}, "run_times": {"relaxation_and_ground_state": ["The learned potential PET-MAD, first guess at the structure, which DFT may not use (14 atoms): 12 s on 4 vCPUs (Intel Xeon).", "r²SCAN single point (14 atoms, 30 k-points, spin-polarised): 28 s on 4 vCPUs (AMD EPYC).", "r²SCAN single point (14 atoms, 120 k-points): 11 s on 16 vCPUs (AMD EPYC).", "r²SCAN relaxation (14 atoms, 30 k-points, 5 steps): 9 s on 16 vCPUs (AMD EPYC).", "r²SCAN single point with band energies (14 atoms, 30 k-points, bands at 76 k-points): 13 s on 16 vCPUs (AMD EPYC).", "r²SCAN single point with band energies, 2 runs (14 atoms, 30 k-points): 13 s (bands at 36 k-points) and 25 s (bands at 20 k-points) on 4 vCPUs (AMD EPYC).", "Together these used 14 vCPU-minutes."]}}